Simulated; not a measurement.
{"formula": "C8H6ClNO3", "space_group": "P4_3", "property": "refractive index and optical absorption", "method": {"name": "r²SCAN+rVV10 by independent particles, moved to HSE06's gap, without excitons, local fields, phonons or spin–orbit coupling", "program": "dft", "known_error": "In our tests on three crystals of molecules or rare-gas atoms the refractive index was 6 to 9% too high, partly because their relaxed cells are denser than the measured ones."}, "notes": ["The onsets rest on HSE06's gap, which is too narrow in such crystals, and leave out excitons, which lower a real edge and so take back much of that error, or reverse it. In our two tests, that gap lay 0.3 and 0.4 eV above the measured edge of absorption.", "Coordinates of k are in the reciprocal axes of the conventional cell.", "The remaining notes are on the crystal's structure and ground state.", "In a crystal of molecules, the gap in r²SCAN+rVV10 was typically 35 to 45% narrower than by G₀W₀ in our tests."], "structure": {"cell": {"a": 8.005, "c": 12.674}, "sites": [["C", "4a", 0.0039, 0.2352, 0], ["C", "4a", 0.0301, 0.4134, 0.0146], ["C", "4a", 0.0444, 0.462, 0.1322], ["C", "4a", 0.0824, 0.2672, 0.5836], ["C", "4a", 0.0951, 0.4134, 0.6567], ["C", "4a", 0.0975, 0.3083, 0.4824], ["C", "4a", 0.124, 0.4927, 0.464], ["C", "4a", 0.2717, 0.5433, 0.5347], ["H", "4a", 0.0325, 0.352, 0.1825], ["H", "4a", 0.0562, 0.1432, 0.6128], ["H", "4a", 0.0992, 0.3825, 0.74], ["H", "4a", 0.0898, 0.2241, 0.4157], ["H", "4a", 0.166, 0.5176, 0.1473], ["H", "4a", 0.247, 0.5031, 0.3319], ["O", "4a", 0.1418, 0.5459, 0.3614], ["O", "4a", 0.2533, 0.5026, 0.6355], ["O", "4a", 0.3945, 0.6152, 0.5023], ["N", "4a", 0.0272, 0.9044, 0.4891], ["Cl", "4a", 0.2175, 0.4677, 0.9427]], "relaxed_in": "r²SCAN+rVV10", "starting_structure": "a measured one from the Crystallography Open Database"}, "values": {"refractive_index_at_long_wavelengths": 1.66, "electronic_permittivity": 2.76, "refractive_index_at_589_nm": 1.68, "birefringence_at_long_wavelengths": 0.0, "birefringence_at_589_nm": 0.001, "abbe_number": 45, "onset_of_direct_absorption_at_1_per_μm_eV": 5.35, "onset_above_band_gap_eV": 0.2, "onset_of_direct_absorption_at_10_per_μm_eV": 5.55, "direct_absorption_at_589_nm_per_μm": 0, "efficiency_of_an_ideal_solar_cell_0.5_μm_thick_by_direct_absorption_percent": 0.0}, "ground_state": {"method": "r²SCAN+rVV10", "program": "dft", "energy_above_hull_meV_per_atom": 373, "magnetic_order": "none"}, "notes_on_the_results": {"notes": ["Every transition is moved up by 1.11 eV, which makes the least direct gap 5.33 eV, as in HSE06. The band gap in HSE06 is 5.16 eV, and without phonons nothing is absorbed between the two.", "The transition across r²SCAN+rVV10's least direct gap, at a point near k = (0.4, 0.4, 0), is weak: its Kane energy 2|p|²/m is 0.03 eV, as a mean over polarisations (0.03 across c and 0.02 along c). The first transition at that point whose mean Kane energy is 1 eV or more lies 1.62 eV higher.", "The polarisations' onsets lie close together: their spread, from where one reaches 1 per μm to where all do, is 0.01 eV.", "Up to 12 eV, the mean ε₂, smoothed by 0.1 eV, has peaks of 1.7 at 7.1 eV, 2.5 at 8.3 eV, 2.7 at 9.5 eV and 2.3 at 10.6 eV.", "The remaining notes are on the crystal's structure and ground state.", "Its volume ends 6% smaller than in the measured structure from which it began. The calculation leaves out thermal and zero-point expansion."]}, "run_times": {"this_property": ["HSE06 single point with band energies (76 atoms, 8 k-points, bands at 4 k-points): 57 s on 32 vCPUs (Intel Xeon).", "r²SCAN+rVV10 single point with independent-particle optics (76 atoms, 36 k-points, 18-point k-mesh for the optics, 327 bands, k·p interpolation between the k-points): 97 s on 16 vCPUs (Intel Xeon).", "r²SCAN+rVV10 single point with independent-particle optics (76 atoms, 36 k-points, 1 k-point for the optics, 117 empty bands): 65 s on 16 vCPUs (Intel Xeon).", "Together these used 74 vCPU-minutes."]}}